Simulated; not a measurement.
{"property": "XPS core-level shifts at a defect", "host": "α-quartz SiO₂", "formula": "SiO2", "space_group": "P3_221", "defect": "S on a site of O next to an interstitial H", "symbol": "S_O–H_i(-1)", "charge": -1, "series": ["Core-level shifts of S in α-quartz SiO₂", "Core-level shifts of the host's atoms around a guest on a site of O next to an interstitial H in α-quartz SiO₂"], "method": "Every value is calculated by DFT, and not measured, in the plane-wave PAW program VASP 6.6.1. The cell has 144 sites, on a lattice from r²SCAN in our DFT code, with one mean-value k-point, a cutoff of 410 eV and the PAW files H, O, S_GW and Si_GW. The start is the lowest state of this charge in an earlier search of many sites, shapes and spins, in r²SCAN and HSE06. Its relaxation is in the meta-GGA r²SCAN, as a closed shell. That state's bonds, charges and core levels are used to choose at most three atoms, within 5.5 Å of the defect. On that structure, r²SCAN, the screened hybrid HSE06 and the GGA PBEsol give each one's binding energy as the difference of two total energies (ΔSCF), without and with a whole core hole. Its electron leaves the cell, the valence electrons relax, and the atoms and the other core electrons are held. The hole has no spin, and there is no spin–orbit coupling. Such an energy holds a constant of the PAW file, so only its shift is given, from a reference in the same supercell. Our own code aligns each cell with the perfect one by its far atoms' core levels, and takes out the potential of a charged defect's images, as Kumagai and Oba's point charges (Phys. Rev. B 89, 195205) in the crystal's calculated static permittivity. Bader charges are from critic2, with the smooth valence density summed in the whole density's basins, so they can differ from all-electron ones. The warm-ups start from neutral atoms' density, which in a charged cell draws a harmless warning from VASP's mixer (BRMIX).", "definitions": "A positive shift is to a higher binding energy. It's that between two peaks of one sample, with one Fermi level, in the limit of few defects. A defect that moves the Fermi level also moves all the peaks together, which isn't counted. A charged defect's own potential is counted, with no screening by free carriers or by a nearby defect of the other sign. The initial-state part is from the Kohn–Sham core level in the ground state, and the screening part is the rest, which is negative where the electrons screen the hole better than at the reference. The final state is the one that an SCF with a closed shell reached, and there are no satellites, widths or intensities. Few atoms lie beside a dilute defect, so a shift doesn't show that its peak could be seen. A small v is a vacancy.", "lab_check": "This method missed its lab check, whose mark was a mean miss of 25%. On 36 shifts of a host's atom with one or two known bonds changed, r²SCAN's mean miss was 0.63 eV, or 56% of the measured shifts' mean size (59% in HSE06 and 52% in PBEsol). Of the 34 that were measured at 0.3 eV or more, it gave 33 the right sign and 1 almost no shift, but it gave the smaller shift of Si–H in silicon the wrong sign. All are lines of O, C, Si, Ge or As, so no metal's line was checked, and none was measured at a lone defect in a bulk crystal. They are of the same bond at a surface, at an interface or in a film, where its strain, screening and charge differ. Our shift was too large in 13 of the 14 where our defect was charged (mostly O–H), and too small in 15 of the 22 where it was neutral. On 6 shifts between two forms of a guest, mostly in heavily doped or implanted samples, r²SCAN's mean miss was 2.55 eV (89%), with every sign right. Most of that miss is from two shifts in SiO₂ between forms of opposite charge, which it made about 2.5 times too large.", "known_error": "In our tests in r²SCAN, a cell about twice as large moved 35 shifts at 16 charged defects by a mean 0.02 eV (1.5% of their mean size) and at most 0.08, and 12 shifts at 6 neutral ones by a mean 0.04 eV (6%) and at most 0.15, at a deep defect in silicon. A cutoff of 600 eV with harder PAW files for the light elements moved 20 shifts by a mean 0.01 eV (0.7%). Like atoms' core levels in the perfect cells differ by up to 0.04 eV, and mostly by under 0.01, so a shift of under 0.1 eV means little. Searching 61 defects again, with three times the random moves, found a lower state at 7 of their 183 stable charges (4%).", "notes": ["H has no core level.", "In our tests on a few gas molecules, the frozen core of this PAW file for S made S 2p shifts about 6% larger than all-electron ΔSCF's in PySCF.", "In our tests on a few gas molecules, the frozen core of this PAW file for Si made Si 2p shifts about 10% larger than all-electron ΔSCF's in PySCF with bonds to F or Cl, and about 20% with bonds to O."], "lines": [{"line": "S 2p", "atom": "S1", "which": "the defect's own S", "neighbours_in_r²SCAN": "2 Si at 2.02 to 2.40 Å", "Bader_charge_in_r²SCAN_e": -1.36, "against": "the line of S_O(0) in the same crystal", "shift_eV": {"r²SCAN": -2.53, "HSE06": -2.56, "PBEsol": -2.42}, "agreement_between_methods": "The three methods agree on the sign. They span 0.14 eV, or 6% of their mean size.", "parts_in_r²SCAN_eV": {"initial_state": -2.35, "screening": -0.18}, "alignment_and_images_included_in_r²SCAN_eV": -0.71, "reference_sites_in_r²SCAN": [{"neighbours": "2 Si at 2.07 to 2.08 Å", "Bader_charge_e": -1.39}]}, {"line": "Si 2p", "atom": "Si3", "which": "the Si whose bonds the defect changes most, or one of several such, which is on or near a site of its own, 1.5 Å from the nearest part of the defect", "neighbours_in_r²SCAN": "1 H at 1.48 Å, 3 O at 1.64 to 1.66 Å and 1 S at 2.40 Å", "Bader_charge_in_r²SCAN_e": 3.09, "against": "the line of Si in the perfect crystal", "shift_eV": {"r²SCAN": -2.39, "HSE06": -2.37, "PBEsol": -2.33}, "agreement_between_methods": "The three methods agree on the sign. They span 0.06 eV, or 3% of their mean size.", "parts_in_r²SCAN_eV": {"initial_state": -1.8, "screening": -0.59}, "alignment_and_images_included_in_r²SCAN_eV": -0.65, "reference_sites_in_r²SCAN": [{"neighbours": "4 O at 1.61 to 1.62 Å", "Bader_charge_e": 3.23}]}, {"line": "O 1s", "atom": "O5", "which": "of the O at and around the defect, the one with the largest initial-state shift, which is on or near a site of its own, 2.2 Å from the nearest part of the defect", "neighbours_in_r²SCAN": "2 Si at 1.58 to 1.64 Å", "Bader_charge_in_r²SCAN_e": -1.63, "against": "the line of O in the perfect crystal", "shift_eV": {"r²SCAN": -1.81, "HSE06": -1.83, "PBEsol": -1.77}, "agreement_between_methods": "The three methods agree on the sign. They span 0.06 eV, or 3% of their mean size.", "parts_in_r²SCAN_eV": {"initial_state": -1.57, "screening": -0.24}, "alignment_and_images_included_in_r²SCAN_eV": -0.64, "reference_sites_in_r²SCAN": [{"neighbours": "2 Si at 1.61 to 1.62 Å", "Bader_charge_e": -1.62}]}], "structure_in_r²SCAN": {"shape": "One S lies 0.50 Å from a 2-fold site of O, with 2 Si at 2.02 to 2.40 Å. One H lies between the sites, with 1 Si at 1.48 Å. Those two atoms are 3.88 Å apart.", "largest_force_eV_per_Å": 0.03, "triplet_above_the_closed_shell_at_this_structure_and_k_point_eV": 5.13, "nearest_and_most_shifted_atoms": {"columns": "atom, x, y and z (Å from the defect's middle), Bader charge (e), and initial-state shift (eV; O 1s, S 2p and Si 2p) from its own site in the perfect crystal, or for one of the defect's own atoms from its reference", "rows": ["S1 1.762 -0.580 -0.568 -1.36 -2.35", "H2 -1.762 0.580 0.568 -0.69 –", "Si3 -0.420 0.193 0.065 +3.09 -1.80", "Si4 2.777 0.323 -2.058 +3.08 -1.38", "O5 0.318 1.247 1.075 -1.63 -1.57", "O6 -0.556 -1.401 0.520 -1.62 -1.52", "O7 -0.759 0.522 -1.527 -1.62 -1.41", "O8 -3.310 -0.263 -1.121 -1.62 -0.84", "O9 -2.350 -0.989 2.466 -1.62 -0.82", "O10 -2.722 2.935 0.413 -1.62 -0.71", "O11 -2.737 1.640 2.763 -1.62 -0.65", "Si12 -3.627 2.248 1.558 +3.23 -0.60", "Si13 -2.220 0.330 -2.164 +3.22 -1.00", "O14 -4.526 1.101 0.875 -1.62 -0.63", "Si15 -1.390 -2.050 1.715 +3.22 -1.05", "Si16 -2.239 0.274 3.463 +3.23 -0.68", "O17 2.858 -0.635 -3.396 -1.62 -1.05", "Si18 1.320 2.337 1.617 +3.23 -1.04"]}, "references": {"S_O(0)": "One S lies 0.62 Å from a 2-fold site of O, with 2 Si at 2.07 to 2.08 Å."}, "primitive_cell_Å": ["4.9192 0.0000 0.0000", "-2.4596 4.2602 0.0000", "0.0000 0.0000 5.4160"], "supercell_matrix": [[-2, 1, 0], [-2, -3, 0], [2, 1, 2]], "nearest_image_Å": 13}, "run_times": ["r²SCAN relaxation in VASP, with core levels and a triplet's single point, 2 runs (144 to 145 atoms): 1,313 to 1,384 s each on 16 vCPUs (AMD EPYC).", "r²SCAN relaxation of the perfect cell in VASP, with core levels and Bader charges (144 atoms): 271 s on 16 vCPUs (Intel Xeon).", "r²SCAN single point in VASP, and its Bader charges in critic2, 3 runs (144 to 145 atoms): 183 to 200 s each on 16 vCPUs (AMD EPYC).", "r²SCAN single points without a core hole and with each, in VASP, from a semilocal warm-up, 4 runs (144 to 145 atoms): 248 to 513 s each on 16 vCPUs (AMD EPYC, Intel Xeon).", "HSE06 single point without a core hole, in VASP, from a semilocal warm-up, 3 runs (144 to 145 atoms): 497 to 708 s each on 16 vCPUs (AMD EPYC).", "HSE06 single point with a core hole, in VASP, from a semilocal warm-up, 6 runs (144 to 145 atoms): 463 to 1,146 s each on 16 vCPUs (AMD EPYC, Intel Xeon).", "PBEsol single points without a core hole and with each, in VASP, from a semilocal warm-up, 4 runs (144 to 145 atoms): 152 to 298 s each on 16 vCPUs (AMD EPYC).", "PBEsol single point without a core hole, in VASP, from a semilocal warm-up (144 atoms): 74 s on 16 vCPUs (Intel Xeon)."]}